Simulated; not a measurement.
{"property": "core-level binding energies and their shifts (XPS)", "surface": "α-cristobalite SiO₂(101) with 4.9 single silanols per nm²", "species": "Si(nPr)(OMe)3 (trimethoxy(propyl)silane), adsorbed whole. No atom of it is within bonding distance of the surface. It accepts 3 hydrogen bonds.", "structure_from": "r²SCAN+rVV10 in our DFT code relaxed it, after a search with a learned potential. It's the lowest structure found in which the adsorbate stays whole, and its reactions, which may lead lower, weren't searched for. In that functional it lies at -1.14 eV from the clean slab and the free adsorbate.", "series": ["Core levels after adsorption of Si(nPr)(OMe)3 on hydroxylated crystalline oxides, changing the oxide", "Core levels after adsorption of Si(nPr)(OMe)3 on the metals, nitrides and oxides that meet in selective deposition, changing the surface"], "slab": "The slab was cut from the bulk crystal, with two sheets of tetrahedra. Its lowest layers are held at the bulk's places, and their cut bonds are capped with H. Its top was annealed with the learned potential PET-MAD-S 1.6, and r²SCAN+rVV10 then chose among several forms. Here its cell has 67 O, 33 Si, 32 H and 6 C in all, on 1.63 nm², which makes 0.61 of the added species per nm².", "definition": "A binding energy is the energy that takes one electron out of that atom's core shell, with the other electrons relaxed and the nuclei held, as in the main line of an X-ray photoelectron spectrum (XPS). It counts from the clean face's vacuum level, with the substrate's own lines held where they are on the clean face, as spectra are aligned in practice. A measured spectrum counts from the sample's Fermi level, and so lies several eV lower, so it's the distances between the lines here, the substrate's included, that compare with one. A shift is this line less the other, so that a positive one is a higher binding energy. Its initial-state part is the change in the depth of the shell's Kohn–Sham level without a hole, and its final-state part is the rest, which is negative where the hole is better screened. Satellites, multiplets and vibrations are left out.", "method": "Plane-wave PAW DFT in VASP 6.6.1, in r²SCAN, HSE06 and PBEsol, all on that one structure, with a cutoff of 450 eV, real-space projectors, Gaussian smearing of 0.05 eV, the Γ point, and the Coulomb kernel cut off across the vacuum. The PAW files are O, Si_GW, H and C. Each energy is the difference of two self-consistent total energies, with and without the hole (ΔSCF). The hole is spherical and has no spin, and the rest of the core is frozen. The runs have no spin. The electron leaves the slab. Our own classical correction turns the thin slab, with a hole in every cell, into a thick solid with one hole. It treats the hole as a charge in a layered dielectric (after Komsa and Pasquarello, Phys. Rev. Lett. 110, 095505, 2013), whose permittivity is the slab's own answer to a field in r²SCAN. With a hole the bands' fillings are held, with few or no empty bands, so VASP's warnings of too few bands and of their order are expected. The energy is minimised until a step gains under 3 meV, or for at most 16 steps (twice, if those still gain over 30), in PBEsol from the ground state's orbitals, and then in each other functional from the last one's. That aims at the state which grows out of the ground state, though where the hole pulls an empty level down, electrons can drift into it. Charges are Bader's, from critic2, and count the hole's own. They're only a rough guide to a shift, since a hole makes its atom's basin swell, and the border between two atoms of one element moves easily. So a species' gain of Bader electrons overstates what the hole draws from the slab, most of all where its atom is bonded to the surface. A bond here is a distance within about 0.4 Å of the sum of two covalent radii.", "scale": "The calculation gives only differences, so each functional is made to match one measured line of each element, which no shift depends on: Si 2p3/2 at 107.1 eV in SiH4 gas (our estimate from the 107.3 eV that Ozaki et al., 2016 give for Si 2p, which we take for the doublet's centre); O 1s at 539.9 eV in H2O gas (as given by Ozaki et al., 2016); C 1s at 290.84 eV in CH4 gas (as given by Wang and Chong, 2025).", "known_errors": "Our lab check was on OH, water and small molecules on oxides, half of them on TiO₂. r²SCAN missed 14 measured shifts between two lines of one element in one sample by 0.30 eV on average, or 11% of their mean size (HSE06 by 0.31 eV and PBEsol by 0.29 eV), and by 1.1 at most, and had the right sign in 14 of the 14 of 0.2 eV or more. It missed 4 distances between lines of unlike elements by 0.34 eV on average, or 0.16% (HSE06 by 0.26 eV and PBEsol by 0.53 eV), and by 0.5 at most. That met our own marks. It had no case like this one, with such a species on this sort of substrate, so these values' errors may be larger. On the molecules by which we chose the PAW files, r²SCAN's shifts differed on average from those of all-electron PySCF, whose whole core relaxes, by 0.18 eV for Si (7%; 6 molecules; 0.11 eV in the final-state part alone), 0.03 eV for O (2%; 8 molecules; 0.05 eV in the final-state part alone) and 0.05 eV for C (1%; 10 molecules; 0.03 eV in the final-state part alone). In tests on a few insulators and semiconductors, a line moved by 0.03 eV on average and 0.16 at most with the holes twice as far apart, at the same coverage (21 holes, in PBEsol); by 0.03 eV on average and 0.10 at most with a thicker slab (9 holes, in PBEsol); by 0.01 eV on average and 0.08 at most with a finer k-mesh (15 holes, in PBEsol); by 0.03 eV on average and 0.13 at most with a cutoff of 600 eV and exact projectors (9 holes, in r²SCAN). Between our thin slabs of one compound, the distance of the substrate's own lines from each other varies by up to about 0.4 eV (0.7 in SrTiO₃). No shift of a surface species from a free molecule was checked against measurements, and such a one also has the error of the face's vacuum level. The lines are for this coverage, and include the field of the species in the other cells. In three PBEsol tests outside metals, a quarter of the coverage moved a line by 0.14 to 0.37 eV, or 14 to 27% of the species' change to the vacuum level. A line also depends on its structure: bonds 0.02 Å shorter moved one molecule's Hf 4f by 0.22 eV.", "substrate": {"about": "Its own lines are of a hole on one atom near the clean slab's middle, which is only 4 Å under its outermost atoms, moved by their initial-state shifts to the mean of that element's atoms there.", "binding_energy_eV": {"Si 2p3/2": {"r²SCAN": 108.64, "HSE06": 108.69, "PBEsol": 108.4}, "O 1s": {"r²SCAN": 537.97, "HSE06": 537.95, "PBEsol": 537.94}}, "electronic_permittivity_in_the_slab's_middle_in_r²SCAN": 2.2, "change_of_the_vacuum_level_from_the_clean_face's_in_r²SCAN_eV": -0.87}, "lines": [{"line": "Si 2p3/2", "atom": "Si1", "which_is": "Si in Si(nPr)(OMe)3 (which has no bond to the surface), bonded to 3 O and C", "atoms_like_it_with_itself": 1, "bond_lengths_ang": {"O": [1.63, 1.64, 1.64], "C": [1.85]}, "height_over_the_clean_face's_outermost_heavy_atom_ang": 2.1, "binding_energy_eV": {"r²SCAN": 108.09, "HSE06": 108.13, "PBEsol": 107.95}, "shifts": [{"from": "the substrate's own line", "eV": {"r²SCAN": -0.55, "HSE06": -0.56, "PBEsol": -0.45}, "initial-state_part_in_r²SCAN_eV": -0.38, "final-state_part_in_r²SCAN_eV": -0.17}, {"from": "free Si(nPr)(OMe)3's Si bonded to 3 O and C", "eV": {"r²SCAN": 0.96, "HSE06": 0.96, "PBEsol": 0.92}, "initial-state_part_in_r²SCAN_eV": 1.62, "final-state_part_in_r²SCAN_eV": -0.66}], "in_r²SCAN": {"bader_charge_without_and_with_the_hole_e": [3.09, 2.92], "species'_gain_of_bader_electrons_with_the_hole": 0.07, "correction_for_the_hole's_images_already_included_eV": 2.33}}, {"line": "O 1s", "atom": "O2", "which_is": "O in Si(nPr)(OMe)3 (which has no bond to the surface), bonded to C and Si", "atoms_like_it_with_itself": 3, "bond_lengths_ang": {"C": [1.44], "Si": [1.64]}, "hydrogen_bonds": ["accepted from O, 1.77 Å from the H"], "height_over_the_clean_face's_outermost_heavy_atom_ang": 1.2, "binding_energy_eV": {"r²SCAN": 538.55, "HSE06": 538.52, "PBEsol": 538.6}, "shifts": [{"from": "the substrate's own line", "eV": {"r²SCAN": 0.58, "HSE06": 0.57, "PBEsol": 0.66}, "initial-state_part_in_r²SCAN_eV": 0.68, "final-state_part_in_r²SCAN_eV": -0.1}, {"from": "free Si(nPr)(OMe)3's O bonded to C and Si", "eV": {"r²SCAN": 0.76, "HSE06": 0.76, "PBEsol": 0.71}, "initial-state_part_in_r²SCAN_eV": 1.66, "final-state_part_in_r²SCAN_eV": -0.9}], "in_r²SCAN": {"bader_charge_without_and_with_the_hole_e": [-1.39, -0.79], "species'_gain_of_bader_electrons_with_the_hole": 0.08, "range_of_the_like_atoms'_initial-state_shifts_from_this_one_eV": [-0.13, 0.08], "correction_for_the_hole's_images_already_included_eV": 2.25}}, {"line": "C 1s", "atom": "C3", "which_is": "C in Si(nPr)(OMe)3 (which has no bond to the surface), bonded to 3 H and O", "atoms_like_it_with_itself": 3, "bond_lengths_ang": {"H": [1.09, 1.09, 1.09], "O": [1.44]}, "height_over_the_clean_face's_outermost_heavy_atom_ang": 1.1, "binding_energy_eV": {"r²SCAN": 292.46, "HSE06": 292.49, "PBEsol": 292.33}, "shifts": [{"from": "free Si(nPr)(OMe)3's C bonded to 3 H and O (the mean of 3 such atoms, at 292.16 eV in r²SCAN, which lie from 292.09 to 292.29)", "eV": {"r²SCAN": 0.3, "HSE06": 0.3, "PBEsol": 0.23}, "initial-state_part_in_r²SCAN_eV": 1.1, "final-state_part_in_r²SCAN_eV": -0.8}], "in_r²SCAN": {"bader_charge_without_and_with_the_hole_e": [0.46, -0.59], "species'_gain_of_bader_electrons_with_the_hole": 0.06, "range_of_the_like_atoms'_initial-state_shifts_from_this_one_eV": [-0.2, 0.13], "correction_for_the_hole's_images_already_included_eV": 2.23}}, {"line": "C 1s", "atom": "C4", "which_is": "C in Si(nPr)(OMe)3 (which has no bond to the surface), bonded to 2 H, C and Si", "atoms_like_it_with_itself": 1, "bond_lengths_ang": {"H": [1.1, 1.1], "C": [1.53], "Si": [1.85]}, "height_over_the_clean_face's_outermost_heavy_atom_ang": 3.9, "binding_energy_eV": {"r²SCAN": 290.55, "HSE06": 290.61, "PBEsol": 290.63}, "shifts": [{"from": "free Si(nPr)(OMe)3's C bonded to 2 H, C and Si", "eV": {"r²SCAN": 0.77, "HSE06": 0.78, "PBEsol": 0.73}, "initial-state_part_in_r²SCAN_eV": 1.31, "final-state_part_in_r²SCAN_eV": -0.54}], "in_r²SCAN": {"bader_charge_without_and_with_the_hole_e": [-0.74, -1.41], "species'_gain_of_bader_electrons_with_the_hole": 0.06, "correction_for_the_hole's_images_already_included_eV": 2.45}}, {"line": "C 1s", "atom": "C5", "which_is": "C in Si(nPr)(OMe)3 (which has no bond to the surface), bonded to 2 H and 2 C", "atoms_like_it_with_itself": 1, "bond_lengths_ang": {"H": [1.09, 1.1], "C": [1.52, 1.53]}, "height_over_the_clean_face's_outermost_heavy_atom_ang": 4.8, "binding_energy_eV": {"r²SCAN": 291.2, "HSE06": 291.23, "PBEsol": 291.23}, "shifts": [{"from": "free Si(nPr)(OMe)3's C bonded to 2 H and 2 C", "eV": {"r²SCAN": 0.63, "HSE06": 0.64, "PBEsol": 0.6}, "initial-state_part_in_r²SCAN_eV": 1.1, "final-state_part_in_r²SCAN_eV": -0.47}], "in_r²SCAN": {"bader_charge_without_and_with_the_hole_e": [0.07, -1.07], "species'_gain_of_bader_electrons_with_the_hole": 0.05, "correction_for_the_hole's_images_already_included_eV": 2.52}}, {"line": "C 1s", "atom": "C6", "which_is": "C in Si(nPr)(OMe)3 (which has no bond to the surface), bonded to 3 H and C", "atoms_like_it_with_itself": 1, "bond_lengths_ang": {"H": [1.09, 1.09, 1.09], "C": [1.52]}, "height_over_the_clean_face's_outermost_heavy_atom_ang": 6.2, "binding_energy_eV": {"r²SCAN": 291.06, "HSE06": 291.08, "PBEsol": 291.06}, "shifts": [{"from": "free Si(nPr)(OMe)3's C bonded to 3 H and C", "eV": {"r²SCAN": 0.63, "HSE06": 0.64, "PBEsol": 0.6}, "initial-state_part_in_r²SCAN_eV": 1.03, "final-state_part_in_r²SCAN_eV": -0.4}], "in_r²SCAN": {"bader_charge_without_and_with_the_hole_e": [0.01, -1.1], "species'_gain_of_bader_electrons_with_the_hole": 0.04, "correction_for_the_hole's_images_already_included_eV": 2.61}}], "agreement_of_the_functionals": {"shifts_whose_sign_they_agree_on": 8, "shifts_whose_sign_they_disagree_on": 0, "their_mean_span": "0.06 eV, or 9% of the shifts' mean size"}, "clean_face's_top_atoms'_binding_energies_in_r²SCAN_eV": ["O bonded to H and Si, 0.3 Å deep: 538.52", "Si bonded to 4 O, 1.4 Å deep: 108.74", "O bonded to 2 Si, 1.3 Å deep: 538.13", "Si bonded to 4 O, 1.8 Å deep: 108.64", "O bonded to 2 Si, 1.9 Å deep: 538.04", "Si bonded to 4 O, 2.3 Å deep: 108.73", "O bonded to 2 Si, 2.9 Å deep: 537.98", "Si bonded to 4 O, 2.9 Å deep: 108.63"], "structure": {"about": "In Å, with z along the outward normal. The atoms with lines are numbered, and the rest of the species and the slab's nearest atoms follow.", "cell_ang": [[12.857, 0.0, 0.0], [-2.052, 12.692, 0.0], [0.0, 0.0, 26.0]], "atoms": ["Si1 0.00 0.00 0.00", "O2 1.13 -0.76 -0.92", "C3 1.27 -2.19 -0.99", "C4 0.20 -0.45 1.78", "C5 -0.79 0.28 2.70", "C6 -0.59 -0.08 4.17", "H -1.30 0.45 4.81", "H -0.72 -1.15 4.33", "H 0.41 0.19 4.50", "H -1.81 0.04 2.40", "H -0.68 1.36 2.57", "H 1.23 -0.25 2.09", "H 0.06 -1.54 1.89", "C 1.36 2.28 0.32", "O 0.23 1.61 -0.27", "H 1.18 2.47 1.38", "H 1.50 3.22 -0.21", "H 2.27 1.69 0.20", "H 0.46 -2.62 -1.57", "H 2.22 -2.41 -1.48", "H 1.29 -2.63 0.01", "C -2.46 0.57 -1.05", "O -1.52 -0.35 -0.48", "H -2.46 1.51 -0.51", "H -2.22 0.75 -2.10", "H -3.45 0.12 -1.00", "H 2.47 -0.03 -1.82", "H -0.27 2.68 -1.65", "H -2.06 -2.02 -1.24", "O 3.20 3.53 -2.00", "H 3.31 2.57 -2.02", "O -2.02 2.20 -4.28", "O -5.88 0.41 -1.96", "O -0.79 -1.09 -3.42", "O 2.93 -4.24 -3.36", "O 3.18 0.25 -2.43", "O -0.42 3.29 -2.39", "O -2.30 -2.66 -1.94", "O 0.36 -4.37 -3.84", "O -3.39 -1.22 -3.86", "O -4.49 2.07 -3.39", "H -6.27 -0.46 -1.92", "O 4.03 -1.88 -3.85", "Si -0.51 2.62 -3.87", "Si -2.08 -2.06 -3.43", "O 0.35 1.25 -3.93", "Si 3.17 -0.51 -3.87", "O 1.68 -0.95 -4.30", "Si -3.49 2.86 -4.39", "Si 1.66 -5.24 -3.45"]}, "run_times": ["the ground state of a slab in VASP, in PBEsol and then r²SCAN and then HSE06, with its answer to a field (138 atoms): 2,185 s on 16 vCPUs (AMD EPYC).", "a core hole of a slab in VASP, in PBEsol and then r²SCAN and then HSE06, 6 runs (138 atoms): 635 to 1,329 s each on 16 vCPUs (AMD EPYC, Intel Xeon)."]}